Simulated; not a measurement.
{"material": "amorphous Co₆₂P₂₄Y₈Si₆", "nominal_atomic_percent": {"Co": 62.0, "P": 24.0, "Si": 6.0, "Y": 8.0}, "how_its_cells_were_made": "The learned potential PET-OMat-S 1.0 cooled 4 melts of about 100 atoms (starting temperature 2000 to 2300 K) at 22 to 26 K/ps, with its pressure corrected to DFT's, to 45% of their starting temperature, and then to 300 K in a few ps. VASP, in r²SCAN at one k-point, with collinear spin from a ferromagnetic start, then relaxed each glass's atoms and volume at 0 K. So fast a quench leaves more disorder than a real glass has, and the composition may really crystallise or unmix.", "cell": "Number 2 of 4. One cell's values scatter about the glass's.", "atoms_in_the_cell": {"Co": 62, "P": 24, "Si": 6, "Y": 8}, "structure": {"method": "A learned potential's quench, relaxed in r²SCAN by VASP.", "cubic_cell_side_angstrom": 10.731, "positions_angstrom": {"Co": [[2.1, 6.07, 5.97], [0.36, 5.01, 9.68], [3.52, 4.59, 9.92], [5.48, 5.01, 8.5], [1.0, 5.1, 3.77], [2.96, 1.36, 4.42], [9.96, 0.38, 2.82], [3.26, 6.63, 8.25], [2.66, 0.8, 8.53], [4.62, 3.23, 1.29], [8.09, 5.03, 1.71], [4.36, 6.65, 5.53], [1.82, 3.6, 0.58], [9.67, 4.58, 7.49], [9.07, 5.37, 3.84], [4.4, 10.29, 7.1], [7.71, 10.51, 4.19], [4.92, 2.92, 5.64], [5.12, 8.77, 10.23], [3.91, 1.85, 10.36], [6.07, 4.95, 6.0], [6.59, 6.47, 4.14], [9.3, 1.49, 4.83], [2.98, 9.06, 8.94], [9.14, 2.99, 2.87], [5.14, 2.17, 3.35], [7.11, 2.97, 1.3], [5.84, 4.99, 0.25], [9.08, 6.75, 8.74], [8.79, 7.93, 3.82], [7.36, 3.16, 7.71], [9.76, 3.45, 0.48], [3.42, 10.26, 0.6], [1.79, 0.16, 2.62], [6.75, 10.3, 6.39], [7.81, 4.4, 9.83], [6.46, 8.78, 3.07], [10.54, 6.71, 5.47], [1.93, 10.54, 6.28], [0.01, 5.52, 1.49], [9.6, 0.03, 8.76], [0.58, 2.64, 4.23], [1.39, 8.2, 7.17], [7.04, 10.25, 9.08], [7.09, 1.94, 5.62], [2.73, 3.31, 2.94], [4.46, 7.24, 3.02], [1.82, 7.01, 2.23], [8.3, 6.52, 5.9], [4.66, 4.63, 3.91], [7.99, 1.83, 9.81], [5.79, 1.34, 8.11], [8.91, 10.18, 0.35], [3.7, 5.36, 1.6], [4.28, 10.27, 3.15], [1.86, 4.42, 7.78], [7.0, 3.93, 3.85], [3.23, 7.61, 0.35], [10.57, 8.89, 2.15], [2.61, 3.67, 5.42], [3.98, 2.98, 8.01], [5.02, 8.84, 5.09]], "P": [[8.91, 1.53, 1.1], [5.96, 5.36, 2.33], [10.6, 6.92, 3.24], [7.34, 1.78, 3.36], [9.3, 5.78, 10.69], [4.87, 8.79, 1.61], [4.86, 6.62, 9.89], [2.94, 5.9, 3.84], [8.65, 8.85, 9.25], [1.88, 9.08, 1.5], [3.42, 1.42, 6.56], [0.75, 0.47, 4.57], [2.16, 2.82, 9.26], [7.21, 8.45, 5.25], [8.38, 9.49, 2.32], [3.94, 4.87, 6.93], [9.64, 3.1, 9.07], [3.48, 8.36, 6.78], [4.6, 10.62, 9.33], [0.48, 3.54, 2.27], [0.97, 10.12, 8.24], [8.03, 0.91, 7.48], [3.5, 1.34, 1.95], [1.93, 5.82, 0.32]], "Si": [[0.4, 4.43, 5.8], [7.54, 5.44, 7.73], [0.48, 6.3, 7.74], [8.34, 4.05, 5.69], [5.17, 0.46, 5.04], [5.83, 3.02, 9.76]], "Y": [[2.06, 8.63, 4.38], [0.35, 1.91, 7.07], [0.45, 8.03, 10.11], [9.67, 9.38, 6.32], [7.28, 7.55, 0.63], [6.16, 7.89, 7.75], [0.76, 0.9, 0.12], [6.22, 0.38, 1.03]]}}, "density": {"method": "The volume that VASP's r²SCAN gave after the learned potential's quench.", "known_error": "Against 31 measured amorphous metals it was 3% high on average, and its root-mean-square error in a change was 9%.", "g_per_cm3": 7.09}}